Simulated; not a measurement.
{"formula": "La4Pt2I3", "space_group": "P-3m1", "property": "relaxed structure and formation energy", "method": {"name": "r²SCAN+rVV10", "program": "our DFT code", "known_error": "On layered crystals in our tests, it missed measured formation enthalpies by 0.08 eV per atom and volumes by 1.9% on average. Its competing phases and elements may have used any of our builds. Put on one zero, their energies agreed within 0.13 meV per atom in nine of ten, but about one magnetic run in fifty ended in another state."}, "notes": ["A learned potential took the relaxation's first steps, and DFT finished it. No distortion of lower symmetry was looked for, except any that an order of spins or orbitals brings, so the crystal may be unstable against one.", "The values with spin–orbit coupling rest on a further run, with no atom moved. All the others leave it out. In our tests on six compounds, our DFT code and VASP differed by 0.01 eV per atom on average in the coupling's effect on the formation energy.", "The hull is built from a list of measured and predicted phases of these elements, in the same method. Most of those were relaxed by a learned potential and then loosely by DFT, which in a few left the potential's cell as it was.", "In our tests the cohesive energies of 22 transition metals missed by 0.4 eV per atom on average, and a compound carries its elements' errors in proportion.", "The states at the Fermi level are averaged over about 0.1 eV.", "A label such as La1 counts that element's sites, in the structure's order.", "The formation energy is relative to double hcp La, fcc Pt and solid I₂.", "Our list of phases has no other structure of this formula, so none was compared."], "structure": {"cell": {"a": 4.278, "c": 19.319}, "sites": [["La", "2c", 0, 0, 0.298], ["La", "2d", "1/3", "2/3", 0.131], ["Pt", "2d", "1/3", "2/3", 0.7903], ["I", "1a", 0, 0, 0], ["I", "2d", "1/3", "2/3", 0.4124]], "relaxed_in": "r²SCAN+rVV10", "before_relaxation": {"source": "a calculated one from the Alexandria database", "space_group": "P-3m1", "cell": {"a": 4.312, "c": 19.945}, "sites": [["La", "2c", 0, 0, 0.291], ["La", "2d", "1/3", "2/3", 0.1289], ["Pt", "2d", "1/3", "2/3", 0.7945], ["I", "1a", 0, 0, 0], ["I", "2d", "1/3", "2/3", 0.4019]]}}, "values": {"formation_energy_eV_per_atom": -1.427, "energy_above_hull_meV_per_atom": 13, "cohesive_energy_eV_per_atom": 5.15, "band_gap_eV": 0.0, "states_at_fermi_level_per_eV_per_atom": 0.73, "unenhanced_sommerfeld_coefficient_mJ_per_K2_per_mol_of_atoms": 1.72, "density_g_per_cm3": 7.19, "volume_Å3_per_atom": 34.02, "magnetic_order": "none", "formation_energy_with_spin_orbit_eV_per_atom": -1.41, "band_gap_with_spin_orbit_eV": 0.0, "states_at_fermi_level_with_spin_orbit_per_eV_per_atom": 0.79, "dimensions_of_bonding": 2, "is_polar": false, "nearest_neighbours_Å": {"La–Pt": 2.9, "La–I": 3.32}, "neighbours": {"La1": "3 Pt at 3.00 Å and 3 I at 3.32 Å", "La2": "3 Pt at 2.90 Å and 3 I at 3.54 Å", "Pt": "6 La (3 at 2.90 and 3 at 3.00 Å) [octahedron, angles 87 to 95°]", "I1": "6 La at 3.54 Å", "I2": "3 La at 3.32 Å [ILa₃ trigonal pyramid]"}, "lowest_mixture_of_other_formulas": [{"formula": "La3PtI3", "space_group": "I4_132", "share_of_atoms": 0.778, "formation_energy_eV_per_atom": -1.498, "structure_is_from": "the Materials Project"}, {"formula": "LaPt", "space_group": "Cmcm", "share_of_atoms": 0.222, "formation_energy_eV_per_atom": -1.237, "structure_is_from": "the Materials Project"}], "energy_above_that_mixture_meV_per_atom": 13}, "notes_on_the_results": {"notes": ["Through its 3 I, La1 shares corners with 6 La (La–I–La 80°). Through its 3 I, La2 shares edges with 3 La, and corners with 9 La (La–I–La 74 to 180°). That count leaves out Pt.", "The strongest bonds, judged by their lengths, form layers, and the shortest contact between those is I–I at 4.19 Å.", "No lower state came from starting with parallel or opposed spins."]}, "run_times": {"relaxation_and_ground_state": ["The learned potential PET-MAD, first guess at the structure, which DFT may not use (9 atoms): 10 s on 4 vCPUs (Intel Xeon).", "Our DFT code, r²SCAN+rVV10 single point, 15 runs: from 7 s (9 atoms, 144 k-points, light settings) to 3.5 min (18 atoms, 72 k-points, spin-polarised, light settings) on 4 vCPUs, summing to 12 min.", "Our DFT code, r²SCAN+rVV10 relaxation, 2 runs (9 atoms): 26 s (288 k-points, 5 steps) and 1.9 min (162 k-points, 7 steps) on 4 vCPUs (AMD EPYC).", "Our DFT code, r²SCAN+rVV10 single point with band energies (9 atoms, 162 k-points, bands at 111 k-points): 20 s on 16 vCPUs (Intel Xeon).", "Our DFT code, r²SCAN+rVV10 single point with density of states (9 atoms, 98 k-points, 784-point k-mesh for the density of states): 16 s on 16 vCPUs (Intel Xeon).", "Our DFT code, r²SCAN+rVV10+SOC single point with density of states (9 atoms, 98 k-points, 784-point k-mesh for the density of states): 20 s on 16 vCPUs (AMD EPYC).", "Together these used 72 vCPU-minutes."]}}